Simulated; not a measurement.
{"formula": "Rb2Sr(SeO4)2", "space_group": "R-3m", "property": "phonon spectrum", "method": {"name": "harmonic phonons by finite displacements in r²SCAN", "program": "Our DFT code for the forces and phonopy 4.13 for the interpolation, with our own scripts for the force constants and sums", "known_error": "In our tests of r²SCAN, 11 of 136 crystals with a measured structure had an imaginary mode, and in 7 crystals whose lowest mode was at 20i to 73i cm⁻¹, VASP's lay within 9 cm⁻¹ of it."}, "notes": ["The force constants are from frozen waves at 4 distinct wavevectors, on a superlattice that is at least 11 Å across.", "The LO–TO splitting is from Born charges and ε∞ found by perturbation theory in our DFT code with r²SCAN.", "The optical frequencies at Γ are without the shift of the longitudinal modes.", "The zone's boundary is listed only where a wave doubles the cell.", "The dispersion's lines are in the reciprocal axes of the conventional cell, and run from Γ up to the wave that doubles the primitive cell. A point with * is interpolated, which is least sure for the lowest branches, and can make a real mode imaginary. At ζ = 0 the longitudinal modes have their shift for that direction.", "A negative frequency is an imaginary one.", "Wavevectors q are in the reciprocal axes of the conventional cell.", "The remaining notes are on the crystal's structure and ground state.", "The gap in r²SCAN is typically 20 to 30% too narrow, by our tests."], "caution": "Some of these results are doubtful; see the notes after them.", "structure": {"cell": {"a": 5.756, "c": 22.013}, "sites": [["Rb", "6c", 0, 0, 0.1985], ["Sr", "3a", 0, 0, 0], ["Se", "6c", 0, 0, 0.3974], ["O", "6c", 0, 0, 0.323], ["O", "18h", 0.1564, 0.8436, 0.5778]], "relaxed_in": "r²SCAN", "starting_structure": "a calculated one from the Materials Cloud three-dimensional crystals database, as copied in the data set Massive Atomic Diversity"}, "values": {"has_imaginary_modes": true, "most_imaginary_frequency_cm-1": -59, "most_imaginary_at": "q = (0, 0, 3/2)", "highest_frequency_cm-1": 941, "optical_frequencies_at_gamma_cm-1": [-52, -52, 89, 89, 90, 90, 97, 101, 101, 127, 133, 133, 133, 143, 143, 149, 160, 160, 336, 336, 346, 346, 392, 392, 408, 408, 422, 465, 836, 841, 848, 848, 848, 848, 899, 906], "highest_longitudinal_frequency_at_gamma_cm-1": 941, "frequencies_at_zone_boundary_cm-1": {"q = (0, 0, 3/2)": [-59, -59, 44, 44, 58, 58, 71, 101, 101, 104, 104, 109, 112, 137, 137, 137, 142, 144, 156, 156, 167, 341, 341, 342, 342, 391, 391, 409, 409, 459, 465, 840, 842, 845, 845, 851, 851, 900, 941], "q = (1/2, 0, 1/2)": [-46, 46, 49, 68, 71, 75, 83, 84, 87, 95, 99, 104, 124, 127, 137, 151, 152, 162, 165, 168, 172, 333, 336, 339, 365, 390, 407, 412, 412, 437, 447, 835, 836, 847, 850, 865, 890, 900, 908], "q = (0, 1/2, 1)": [-41, 47, 56, 61, 74, 76, 76, 90, 95, 102, 107, 108, 110, 122, 132, 148, 155, 162, 167, 167, 169, 334, 341, 342, 356, 388, 405, 413, 419, 432, 449, 835, 836, 848, 850, 874, 884, 903, 904]}, "dispersion_cm-1": {"(ζ, 0, 0)": {"ζ = 0": [-52, 0, 0, 0, 33, 89, 89, 90, 97, 101, 101, 103, 127, 133, 133, 133, 143, 143, 149, 160, 192, 336, 336, 346, 347, 392, 408, 408, 422, 422, 465, 837, 841, 848, 848, 848, 899, 902, 906], "ζ = 3/4*": [-53, 36, 41, 48, 63, 65, 86, 92, 95, 99, 104, 106, 119, 129, 137, 141, 148, 154, 156, 164, 175, 338, 338, 340, 354, 390, 397, 411, 411, 447, 456, 834, 839, 846, 851, 860, 875, 898, 924], "ζ = 1*": [-57, -57, 33, 33, 57, 68, 68, 100, 100, 103, 103, 105, 121, 136, 136, 138, 142, 144, 157, 157, 168, 339, 339, 344, 344, 391, 391, 409, 409, 459, 465, 840, 842, 846, 846, 850, 850, 900, 941], "ζ = 3/2": [-41, 47, 56, 61, 74, 76, 76, 90, 95, 102, 107, 108, 110, 122, 132, 148, 155, 162, 167, 167, 169, 334, 341, 342, 356, 388, 405, 413, 419, 432, 449, 835, 836, 848, 850, 874, 884, 903, 904]}, "(ζ, ζ, 0)": {"ζ = 0": [-52, 0, 0, 0, 33, 89, 89, 90, 97, 101, 101, 103, 127, 133, 133, 133, 143, 143, 149, 160, 192, 336, 336, 346, 347, 392, 408, 408, 422, 422, 465, 837, 841, 848, 848, 848, 899, 902, 906], "ζ = 1/3*": [-19, -19, 66, 70, 72, 78, 80, 93, 94, 101, 104, 106, 115, 123, 127, 151, 155, 156, 165, 173, 176, 330, 341, 343, 356, 384, 410, 415, 420, 432, 446, 834, 834, 851, 851, 873, 890, 898, 902], "ζ = 1/2": [-41, 47, 56, 61, 74, 76, 76, 90, 95, 102, 107, 108, 110, 122, 132, 148, 155, 162, 167, 167, 169, 334, 341, 342, 356, 388, 405, 413, 419, 432, 449, 835, 836, 848, 850, 874, 884, 903, 904]}, "(0, 0, ζ)": {"ζ = 0": [-52, -52, 0, 0, 0, 89, 89, 90, 90, 97, 101, 101, 133, 133, 133, 139, 143, 143, 160, 160, 172, 336, 336, 346, 346, 392, 392, 408, 408, 459, 465, 839, 841, 848, 848, 848, 848, 899, 941], "ζ = 3/4*": [-56, -56, 25, 25, 45, 74, 74, 98, 98, 102, 102, 102, 126, 135, 135, 138, 142, 144, 158, 158, 169, 338, 338, 345, 345, 391, 391, 409, 409, 459, 465, 839, 842, 846, 846, 850, 850, 899, 941], "ζ = 3/2": [-59, -59, 44, 44, 58, 58, 71, 101, 101, 104, 104, 109, 112, 137, 137, 137, 142, 144, 156, 156, 167, 341, 341, 342, 342, 391, 391, 409, 409, 459, 465, 840, 842, 845, 845, 851, 851, 900, 941]}}, "density_of_states": {"bin_width_cm-1": 50, "percent_of_modes": [4, 18, 17, 12, 0, 0, 8, 5, 11, 2, 0, 0, 0, 0, 0, 0, 8, 9, 3], "percent_imaginary": 2.8}, "mean_frequency_cm-1": null, "zero_point_energy_meV_per_atom": null, "vibrational_entropy_J_per_K_mol_atoms": null, "isochoric_heat_capacity_J_per_K_mol_atoms": null}, "ground_state": {"method": "r²SCAN", "program": "our DFT code", "energy_above_hull_meV_per_atom": 0, "magnetic_order": "none"}, "notes_on_the_results": {"notes": ["There are imaginary modes at 4 of the 4 wavevectors that were calculated. The lowest calculated mode is 59i cm⁻¹ at q = (0, 0, 3/2). It has 56% of its kinetic energy on O and 41% on Sr, and moves the atoms mostly perpendicular to c. O moves furthest. So the crystal would distort at 0 K, unless zero-point motion prevents it. Heat can make such a structure stable, which harmonic phonons can't show.", "The sums over the modes don't count as values, since they need every mode to be real. With every imaginary mode, which is 2.8% of all, taken as a real one of the same size, the sums over the zone give a mean frequency of 334 cm⁻¹, a zero-point energy of 62.2 meV per atom, and at 298 K an entropy of 27.6 and a heat capacity of 19.3 J/(K·mol of atoms). The lowest gap in the spectrum runs from 192 to 330 cm⁻¹."]}, "run_times": {"this_property": ["Our DFT code, r²SCAN single point, 13 runs (13 atoms, 4×4×4 k-mesh): 13 to 27 s each on 4 vCPUs, summing to 4.3 min.", "Our DFT code, r²SCAN single point, 32 runs (26 atoms, 32 k-points): 11 to 17 s each on 16 vCPUs, summing to 7.2 min.", "Our DFT code, r²SCAN DFPT permittivity and Born charges with their ground state (13 atoms, 49 k-points, further k-points of its own for the field's response): 10 s on 16 vCPUs (AMD EPYC).", "phonopy, phonon spectrum and thermal properties from given force constants (13 atoms): 10 s on 4 vCPUs (Intel Xeon).", "phonopy, phonon density of states from given force constants (13 atoms): 5 s on 4 vCPUs (Intel Xeon).", "phonopy, phonon dispersion from given force constants (13 atoms): 2 s on 4 vCPUs (Intel Xeon).", "Together these used 2.3 vCPU-hours."]}}